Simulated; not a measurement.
{"formula": "LiInTe2", "space_group": "I-42d", "property": "an insulator's gap by self-consistent GW, with excitons in the screening", "method": {"name": "QSGW with the vertex, starting from the crystal as relaxed in r²SCAN+rVV10", "program": "VASP 6.6.1; our DFT code", "as_run": ["QSGW with the vertex, by VASP on top of our DFT code's G₀W₀, on the structure that r²SCAN+rVV10 relaxed in our DFT code, without spin–orbit coupling or phonons. Starting from HSE06, the levels and orbitals are iterated in both G and the screening, first plainly and then with the attraction between electrons and holes in the screening."], "by_quantity": ["band gap, least direct gap: QSGW with the vertex"], "in_general": "Quasiparticle self-consistent GW, with a vertex that adds the attraction between electrons and holes to its screening, and so removes most of plain QSGW's excess. A like method missed measured gaps by 0.3 eV on average over 101 crystals (Großmann and colleagues, 2025). Spin–orbit coupling and phonons, which both narrow gaps, are left out. Our DFT code calculates the first step and VASP the further cycles. Our own scripts extrapolate the first step in plane waves and k-points, add the cycles' change, corrected for their coarse mesh, and interpolate onto denser bands.", "caveats": ["The vertex's step is from 16 k-points, with 26 filled bands and 24 empty ones. The numerical error is about ±0.26 eV, its largest part from the vertex's bands and cycles."]}, "notes": ["QSGW with the vertex, by VASP on top of our DFT code's G₀W₀, on the structure that r²SCAN+rVV10 relaxed in our DFT code, without spin–orbit coupling or phonons. Starting from HSE06, the levels and orbitals are iterated in both G and the screening, first plainly and then with the attraction between electrons and holes in the screening.", "The attraction between electrons and holes makes the electrons screen more strongly, and that is what narrows the gap."], "structure": {"cell": {"a": 6.441, "c": 12.598}, "sites": [["Li", "4a", 0, 0, 0], ["In", "4b", 0, 0, 0.5], ["Te", "8d", 0.2422, 0.25, 0.125]], "relaxed_in": "r²SCAN+rVV10", "starting_structure": "a calculated one from the Materials Project"}, "values": {"band_gap_by_QSGW_with_the_vertex_in_eV": 2.85, "least_direct_gap_by_QSGW_with_the_vertex_in_eV": 2.85}, "notes_on_the_results": {"notes": ["Band gap by QSGW with the vertex: 2.85 eV, direct, at Γ.", "Between the two edge states HSE06 gives a gap of 2.32 eV, one step of GW from it gives 2.87, QSGW gives 3.11 and QSGW with the vertex gives 2.85.", "Spin–orbit coupling narrows r²SCAN's gap by 0.25 eV, which isn't included."], "on_the_method": {"uncertainty_of_the_calculation": {"band gap": "0.26 eV"}}}, "run_times": {"this_calculation": ["Our DFT code, G₀W₀@HSE06 quasiparticle energies with their ground state (8 atoms, 16 k-points, 641 bands, 100 eV screening cutoff): 82 s on 4 vCPUs (AMD EPYC).", "Our DFT code, G₀W₀@HSE06 quasiparticle energies with their ground state (8 atoms, 32 k-points, 641 bands, 100 eV screening cutoff): 54 s on 16 vCPUs (AMD EPYC).", "Our DFT code, G₀W₀@r²SCAN quasiparticle energies with their ground state, 3 runs (8 atoms, 4 k-points): from 13 s (641 bands, 100 eV screening cutoff) to 40 s (1,314 bands, 165 eV screening cutoff) on 4 vCPUs (AMD EPYC), summing to 74 s.", "Our DFT code, G₀W₀@r²SCAN quasiparticle energies with their ground state (8 atoms, 4 k-points, 2,544 bands, 260 eV screening cutoff): 81 s on 16 vCPUs (Intel Xeon).", "Our DFT code, r²SCAN+rVV10 single point with band energies (8 atoms, 32 k-points, bands at 5 k-points): 14 s on 4 vCPUs (Intel Xeon Platinum 8259CL).", "Our DFT code, r²SCAN single point, 2 runs (8 atoms): 10 s (32 k-points) and 13 s (147 k-points) on 4 vCPUs (Intel Xeon).", "Our DFT code, r²SCAN single point with band energies, 2 runs (8 atoms, 32 k-points): 7 s (bands at 3 k-points) and 23 s (bands at 39 k-points) on 4 vCPUs (Intel Xeon).", "Our DFT code, r²SCAN+SOC single point with band energies (8 atoms, 32 k-points, with a search for the band edges over many further k-points): 27 s on 4 vCPUs (AMD EPYC 9R45)."]}}